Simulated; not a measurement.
{"formula": "BaSeF", "space_group": "C2/m", "property": "large polarons", "method": {"name": "r²SCAN+rVV10, by Fröhlich's model and Feynman's solution of it, from the band masses, the Born charges and the vibrations at Γ, with the response to a field in r²SCAN", "program": "dft", "known_error": "In our tests on six simple semiconductors and halides, the electrons' coupling lay within 20% of the value that follows from measurements in five (listed by Devreese, arXiv:cond-mat/0004497) and was half of it in CuCl (whose measured phonon we took from memory), and holes, edges of d or f bands and compounds of Pb, Bi or Po weren't tested."}, "notes": ["Spin–orbit coupling is left out. Where an edge is made of the levels of Se, other than s levels, it can change that carrier's mass severalfold, and the other values change with the mass.", "Masses are in electron masses, at the polar phonons' energy from each band edge, and α is the Fröhlich coupling. The model leaves out short-range forces, which can trap a carrier whatever its α.", "Here k is in the reciprocal vectors of the cell that is given.", "The remaining notes are on the crystal's structure and ground state.", "The gap in r²SCAN+rVV10 is typically 20 to 30% too narrow, by our tests."], "structure": {"cell": {"a": 6.273, "b": 6.371, "c": 7.453, "beta": 103.78}, "sites": [["Ba", "4i", 0.2073, 0, 0.8008], ["Se", "4i", 0.348, 0, 0.3702], ["F", "4g", 0, 0.238, 0]], "relaxed_in": "r²SCAN+rVV10", "starting_structure": "a calculated one, made by putting other elements into a structure from the Materials Project or the Crystallography Open Database and relaxing it with the learned potential PET-OMat"}, "values": {"electron_frohlich_coupling": 4.57, "electron_polaron_binding_meV": 137, "electron_polaron_mass_m_e": 6.6, "hole_frohlich_coupling": 5.36, "hole_polaron_binding_meV": 163, "hole_polaron_mass_m_e": null, "mean_longitudinal_polar_phonon_meV": 28}, "ground_state": {"method": "r²SCAN+rVV10", "program": "dft", "energy_above_hull_meV_per_atom": 0, "magnetic_order": "none"}, "notes_on_the_results": {"notes": ["ε∞ is 3.94 and ε₀ is 9.46, and 1/ε∞ − 1/ε₀, as a mean over directions, is 0.148. The longitudinal polar modes that screen most lie between 14 and 39 meV.", "Electrons, at a point near k = (0.62, 0, −0.38): the conductivity mass is 1.7, and α uses ⟨√m⟩² = 1.9. Summed over the polar modes, α is 4.57, and with a mean phonon of 28 meV the length √(ħ/2mω) is 8.5 Å. The polaron is bound by 137 meV, and its mass is 6.6. By direction and band, the masses run from about 1.0 to 3.4 or more, so one mass stands for them only roughly.", "Holes, at a point near k = (0.52, 0, 0.15): the conductivity mass is 1.8, and α uses ⟨√m⟩² = 2.5. Summed over the polar modes, α is 5.36, and with a mean phonon of 28 meV the length √(ħ/2mω) is 7.3 Å. The polaron is bound by 163 meV, and its mass is 35. With the band's anisotropy, the coupling is taken to add to the polaron's mass as α = 7.38 would in a round band. By direction and band, the masses run from about 0.77 to 9.9 or more, so one mass stands for them only roughly. The polaron's mass counts as no value, since at so strong a coupling it rises steeply with any error in α, and the carrier may trap itself. At 0.64 Å⁻¹ from this edge the band is still within 0.04 eV of it, where even the heaviest fitted mass would put it 0.16 eV away. So the band is flatter along that way than the model takes it to be, or has another valley there, and these carriers' values are rough."]}, "run_times": {"this_property": ["r²SCAN+rVV10 finite-difference Γ-point phonons with their ground state (6 atoms, 120 k-points): 28 s on 16 vCPUs (AMD EPYC).", "r²SCAN DFPT permittivity and Born charges with their ground state (6 atoms, 120 k-points, further k-points of its own for the field's response): 13 s on 16 vCPUs (AMD EPYC).", "r²SCAN+rVV10 single point with band energies, 2 runs (6 atoms, 75 k-points, bands at 197 k-points): 5 to 7 s each on 16 vCPUs (AMD EPYC).", "r²SCAN+rVV10 single point with band energies, 3 runs (6 atoms, 75 k-points): from 6 s to 7 s (both of those: bands at 1 k-point) on 4 vCPUs (AMD EPYC), summing to 19 s.", "Together these used 15 vCPU-minutes."]}}